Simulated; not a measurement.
{"series": "Core levels of the products of the adsorption of AlMe2Cl on Si(111)", "what_changes": "how the surface is ended", "about": "These values are gathered from the members' own records, and the series may have further members that aren't given here. A pair of members is compared in the methods that have both. The methods disagree on it if two put it in opposite orders, each by more than any stated margin, and it's otherwise too close to tell if one is within that margin. Signs are counted likewise. A percentage is null where the mean size is within the margin. Agreement between methods doesn't show that they're right.", "quantities": [{"quantity": "Al 2p3/2 binding energy from the clean face's vacuum level, in eV", "methods_and_checks": ["Plane-wave PAW DFT in VASP 6.6.1, as the difference of total energies with and without a core hole, corrected on a surface for the hole's periodic images. Each functional takes the same structure, which r²SCAN+rVV10 in our DFT code relaxed, mostly from a learned potential's proposal. Each element's binding energies are tied to one measured line, so the functionals' agreement on their size shows little, and it's their changes between members that test them. The runs have a frozen core, and on our test molecules r²SCAN's 2p shifts of Al, Si, P and S were on average 6 to 7% larger than all-electron PySCF's, by up to 0.6 eV, and some metals' were off by as large a share or more. A small shift whose initial- and final-state parts nearly cancel can be off by a larger one. A member with unlike atoms of an element gives the sort that its note names. Unless the quantity names an element, that atom can be of another element from one member to the next, as the one that binds comes first. Outside metals each face has its own zero, its vacuum level, so a change of binding energy between faces includes that of their potentials, and spectra wouldn't show it as it stands. Members can differ in their site and coverage, and their own records have the known errors."], "members": [{"member": "bare Si(111), with adatoms and rest atoms (2×2)", "note": "2p3/2 of Al in CH3AlCl, bonded to C and Cl, and to 2 Si of the surface; its sort is unchecked against measurements", "r²SCAN": 78.22, "HSE06": 78.17, "PBEsol": 78.16}, {"member": "Si(111), with one F on each top Si atom", "note": "2p3/2 of Al in C2H6AlCl, bonded to 2 C and Cl, and to F of the surface; its sort is unchecked against measurements", "r²SCAN": 79.61, "HSE06": 79.61, "PBEsol": 79.46}], "agreement": {"margin": 0.1, "all methods": {"on_each_member's_sign": {"agree": 2, "disagree": 0}, "on_each_pair's_order": {"agree": 1, "disagree": 0}}, "HSE06 against r²SCAN": {"on_each_member's_sign": {"agree": 2, "disagree": 0}, "on_each_pair's_order": {"agree": 1, "disagree": 0}, "mean_difference": -0.025, "mean_absolute_difference_as_percent_of_the_mean_size": 0.0, "mean_absolute_difference_in_changes_between_members_as_percent_of_their_mean_size": 3.6}, "PBEsol against r²SCAN": {"on_each_member's_sign": {"agree": 2, "disagree": 0}, "on_each_pair's_order": {"agree": 1, "disagree": 0}, "mean_difference": -0.105, "mean_absolute_difference_as_percent_of_the_mean_size": 0.1, "mean_absolute_difference_in_changes_between_members_as_percent_of_their_mean_size": 6.5}}}, {"quantity": "shift from free AlMe2Cl's Al bonded to 2 C and Cl, in eV", "methods_and_checks": ["Plane-wave PAW DFT in VASP 6.6.1, as the difference of total energies with and without a core hole, corrected on a surface for the hole's periodic images. Each functional takes the same structure, which r²SCAN+rVV10 in our DFT code relaxed, mostly from a learned potential's proposal. Each element's binding energies are tied to one measured line, so the functionals' agreement on their size shows little, and it's their changes between members that test them. The runs have a frozen core, and on our test molecules r²SCAN's 2p shifts of Al, Si, P and S were on average 6 to 7% larger than all-electron PySCF's, by up to 0.6 eV, and some metals' were off by as large a share or more. A small shift whose initial- and final-state parts nearly cancel can be off by a larger one. A member with unlike atoms of an element gives the sort that its note names. Unless the quantity names an element, that atom can be of another element from one member to the next, as the one that binds comes first. Outside metals each face has its own zero, its vacuum level, so a change of binding energy between faces includes that of their potentials, and spectra wouldn't show it as it stands. Members can differ in their site and coverage, and their own records have the known errors."], "members": [{"member": "bare Si(111), with adatoms and rest atoms (2×2)", "note": "2p3/2 of Al in CH3AlCl, bonded to C and Cl, and to 2 Si of the surface; counted from free AlMe2Cl's Al bonded to 2 C and Cl; its sort is unchecked against measurements", "r²SCAN": -2.23, "HSE06": -2.26, "PBEsol": -2.21}, {"member": "Si(111), with one F on each top Si atom", "note": "2p3/2 of Al in C2H6AlCl, bonded to 2 C and Cl, and to F of the surface; counted from free AlMe2Cl's Al bonded to 2 C and Cl; its sort is unchecked against measurements", "r²SCAN": -0.84, "HSE06": -0.82, "PBEsol": -0.91}], "agreement": {"margin": 0.1, "all methods": {"on_each_member's_sign": {"agree": 2, "disagree": 0}, "on_each_pair's_order": {"agree": 1, "disagree": 0}}, "HSE06 against r²SCAN": {"on_each_member's_sign": {"agree": 2, "disagree": 0}, "on_each_pair's_order": {"agree": 1, "disagree": 0}, "mean_difference": -0.005, "mean_absolute_difference_as_percent_of_the_mean_size": 1.6, "mean_absolute_difference_in_changes_between_members_as_percent_of_their_mean_size": 3.6}, "PBEsol against r²SCAN": {"on_each_member's_sign": {"agree": 2, "disagree": 0}, "on_each_pair's_order": {"agree": 1, "disagree": 0}, "mean_difference": -0.025, "mean_absolute_difference_as_percent_of_the_mean_size": 2.9, "mean_absolute_difference_in_changes_between_members_as_percent_of_their_mean_size": 6.5}}}, {"quantity": "Cl 2p3/2 binding energy from the clean face's vacuum level, in eV", "methods_and_checks": ["Plane-wave PAW DFT in VASP 6.6.1, as the difference of total energies with and without a core hole, corrected on a surface for the hole's periodic images. Each functional takes the same structure, which r²SCAN+rVV10 in our DFT code relaxed, mostly from a learned potential's proposal. Each element's binding energies are tied to one measured line, so the functionals' agreement on their size shows little, and it's their changes between members that test them. The runs have a frozen core, and on our test molecules r²SCAN's 2p shifts of Al, Si, P and S were on average 6 to 7% larger than all-electron PySCF's, by up to 0.6 eV, and some metals' were off by as large a share or more. A small shift whose initial- and final-state parts nearly cancel can be off by a larger one. A member with unlike atoms of an element gives the sort that its note names. Unless the quantity names an element, that atom can be of another element from one member to the next, as the one that binds comes first. Outside metals each face has its own zero, its vacuum level, so a change of binding energy between faces includes that of their potentials, and spectra wouldn't show it as it stands. Members can differ in their site and coverage, and their own records have the known errors."], "members": [{"member": "bare Si(111), with adatoms and rest atoms (2×2)", "note": "2p3/2 of Cl in CH3AlCl, bonded to Al, and to Si of the surface; its sort is unchecked against measurements", "r²SCAN": 204.71, "HSE06": 204.63, "PBEsol": 204.63}, {"member": "Si(111), with one F on each top Si atom", "note": "2p3/2 of Cl in C2H6AlCl, bonded to Al, and to Si of the surface; its sort is unchecked against measurements", "r²SCAN": 206.03, "HSE06": 206.06, "PBEsol": 205.91}], "agreement": {"margin": 0.1, "all methods": {"on_each_member's_sign": {"agree": 2, "disagree": 0}, "on_each_pair's_order": {"agree": 1, "disagree": 0}}, "HSE06 against r²SCAN": {"on_each_member's_sign": {"agree": 2, "disagree": 0}, "on_each_pair's_order": {"agree": 1, "disagree": 0}, "mean_difference": -0.025, "mean_absolute_difference_as_percent_of_the_mean_size": 0.0, "mean_absolute_difference_in_changes_between_members_as_percent_of_their_mean_size": 8.3}, "PBEsol against r²SCAN": {"on_each_member's_sign": {"agree": 2, "disagree": 0}, "on_each_pair's_order": {"agree": 1, "disagree": 0}, "mean_difference": -0.1, "mean_absolute_difference_as_percent_of_the_mean_size": 0.0, "mean_absolute_difference_in_changes_between_members_as_percent_of_their_mean_size": 3.0}}}, {"quantity": "shift from free AlMe2Cl's Cl bonded to Al, in eV", "methods_and_checks": ["Plane-wave PAW DFT in VASP 6.6.1, as the difference of total energies with and without a core hole, corrected on a surface for the hole's periodic images. Each functional takes the same structure, which r²SCAN+rVV10 in our DFT code relaxed, mostly from a learned potential's proposal. Each element's binding energies are tied to one measured line, so the functionals' agreement on their size shows little, and it's their changes between members that test them. The runs have a frozen core, and on our test molecules r²SCAN's 2p shifts of Al, Si, P and S were on average 6 to 7% larger than all-electron PySCF's, by up to 0.6 eV, and some metals' were off by as large a share or more. A small shift whose initial- and final-state parts nearly cancel can be off by a larger one. A member with unlike atoms of an element gives the sort that its note names. Unless the quantity names an element, that atom can be of another element from one member to the next, as the one that binds comes first. Outside metals each face has its own zero, its vacuum level, so a change of binding energy between faces includes that of their potentials, and spectra wouldn't show it as it stands. Members can differ in their site and coverage, and their own records have the known errors."], "members": [{"member": "bare Si(111), with adatoms and rest atoms (2×2)", "note": "2p3/2 of Cl in CH3AlCl, bonded to Al, and to Si of the surface; counted from free AlMe2Cl's Cl bonded to Al; its sort is unchecked against measurements", "r²SCAN": -0.64, "HSE06": -0.7, "PBEsol": -0.74}, {"member": "Si(111), with one F on each top Si atom", "note": "2p3/2 of Cl in C2H6AlCl, bonded to Al, and to Si of the surface; counted from free AlMe2Cl's Cl bonded to Al; its sort is unchecked against measurements", "r²SCAN": 0.68, "HSE06": 0.73, "PBEsol": 0.54}], "agreement": {"margin": 0.1, "all methods": {"on_each_member's_sign": {"agree": 2, "disagree": 0}, "on_each_pair's_order": {"agree": 1, "disagree": 0}}, "HSE06 against r²SCAN": {"on_each_member's_sign": {"agree": 2, "disagree": 0}, "on_each_pair's_order": {"agree": 1, "disagree": 0}, "mean_difference": -0.005, "mean_absolute_difference_as_percent_of_the_mean_size": 8.3, "mean_absolute_difference_in_changes_between_members_as_percent_of_their_mean_size": 8.3}, "PBEsol against r²SCAN": {"on_each_member's_sign": {"agree": 2, "disagree": 0}, "on_each_pair's_order": {"agree": 1, "disagree": 0}, "mean_difference": -0.12, "mean_absolute_difference_as_percent_of_the_mean_size": 18.2, "mean_absolute_difference_in_changes_between_members_as_percent_of_their_mean_size": 3.0}}}, {"quantity": "C 1s binding energy from the clean face's vacuum level, in eV", "methods_and_checks": ["Plane-wave PAW DFT in VASP 6.6.1, as the difference of total energies with and without a core hole, corrected on a surface for the hole's periodic images. Each functional takes the same structure, which r²SCAN+rVV10 in our DFT code relaxed, mostly from a learned potential's proposal. Each element's binding energies are tied to one measured line, so the functionals' agreement on their size shows little, and it's their changes between members that test them. The runs have a frozen core, and on our test molecules r²SCAN's 2p shifts of Al, Si, P and S were on average 6 to 7% larger than all-electron PySCF's, by up to 0.6 eV, and some metals' were off by as large a share or more. A small shift whose initial- and final-state parts nearly cancel can be off by a larger one. A member with unlike atoms of an element gives the sort that its note names. Unless the quantity names an element, that atom can be of another element from one member to the next, as the one that binds comes first. Outside metals each face has its own zero, its vacuum level, so a change of binding energy between faces includes that of their potentials, and spectra wouldn't show it as it stands. Members can differ in their site and coverage, and their own records have the known errors."], "members": [{"member": "bare Si(111), with adatoms and rest atoms (2×2)", "note": "1s of C in CH3, bonded to 3 H, and to Si of the surface; its sort is unchecked against measurements", "r²SCAN": 288.97, "HSE06": 288.94, "PBEsol": 289.0}, {"member": "Si(111), with one F on each top Si atom", "note": "1s of C in C2H6AlCl, bonded to 3 H and Al; its sort is unchecked against measurements", "r²SCAN": 289.1, "HSE06": 289.15, "PBEsol": 289.16}], "agreement": {"margin": 0.1, "all methods": {"on_each_member's_sign": {"agree": 2, "disagree": 0}, "on_each_pair's_order": {"agree": 1, "disagree": 0}}, "HSE06 against r²SCAN": {"on_each_member's_sign": {"agree": 2, "disagree": 0}, "on_each_pair's_order": {"agree": 1, "disagree": 0}, "mean_difference": 0.01, "mean_absolute_difference_as_percent_of_the_mean_size": 0.0, "mean_absolute_difference_in_changes_between_members_as_percent_of_their_mean_size": 61.5}, "PBEsol against r²SCAN": {"on_each_member's_sign": {"agree": 2, "disagree": 0}, "on_each_pair's_order": {"agree": 1, "disagree": 0}, "mean_difference": 0.045, "mean_absolute_difference_as_percent_of_the_mean_size": 0.0, "mean_absolute_difference_in_changes_between_members_as_percent_of_their_mean_size": 23.1}}}, {"quantity": "shift from free AlMe2Cl's C bonded to 3 H and Al, in eV", "methods_and_checks": ["Plane-wave PAW DFT in VASP 6.6.1, as the difference of total energies with and without a core hole, corrected on a surface for the hole's periodic images. Each functional takes the same structure, which r²SCAN+rVV10 in our DFT code relaxed, mostly from a learned potential's proposal. Each element's binding energies are tied to one measured line, so the functionals' agreement on their size shows little, and it's their changes between members that test them. The runs have a frozen core, and on our test molecules r²SCAN's 2p shifts of Al, Si, P and S were on average 6 to 7% larger than all-electron PySCF's, by up to 0.6 eV, and some metals' were off by as large a share or more. A small shift whose initial- and final-state parts nearly cancel can be off by a larger one. A member with unlike atoms of an element gives the sort that its note names. Unless the quantity names an element, that atom can be of another element from one member to the next, as the one that binds comes first. Outside metals each face has its own zero, its vacuum level, so a change of binding energy between faces includes that of their potentials, and spectra wouldn't show it as it stands. Members can differ in their site and coverage, and their own records have the known errors."], "members": [{"member": "bare Si(111), with adatoms and rest atoms (2×2)", "note": "1s of C in CH3, bonded to 3 H, and to Si of the surface; counted from free AlMe2Cl's C bonded to 3 H and Al; its sort is unchecked against measurements", "r²SCAN": -0.94, "HSE06": -1.0, "PBEsol": -1.0}, {"member": "Si(111), with one F on each top Si atom", "note": "1s of C in C2H6AlCl, bonded to 3 H and Al; counted from free AlMe2Cl's C bonded to 3 H and Al; its sort is unchecked against measurements", "r²SCAN": -0.81, "HSE06": -0.79, "PBEsol": -0.84}], "agreement": {"margin": 0.1, "all methods": {"on_each_member's_sign": {"agree": 2, "disagree": 0}, "on_each_pair's_order": {"agree": 1, "disagree": 0}}, "HSE06 against r²SCAN": {"on_each_member's_sign": {"agree": 2, "disagree": 0}, "on_each_pair's_order": {"agree": 1, "disagree": 0}, "mean_difference": -0.02, "mean_absolute_difference_as_percent_of_the_mean_size": 4.6, "mean_absolute_difference_in_changes_between_members_as_percent_of_their_mean_size": 61.5}, "PBEsol against r²SCAN": {"on_each_member's_sign": {"agree": 2, "disagree": 0}, "on_each_pair's_order": {"agree": 1, "disagree": 0}, "mean_difference": -0.045, "mean_absolute_difference_as_percent_of_the_mean_size": 5.1, "mean_absolute_difference_in_changes_between_members_as_percent_of_their_mean_size": 23.1}}}, {"quantity": "shift from the substrate's own line, of a surface atom that the species has changed, in eV", "methods_and_checks": ["Plane-wave PAW DFT in VASP 6.6.1, as the difference of total energies with and without a core hole, corrected on a surface for the hole's periodic images. Each functional takes the same structure, which r²SCAN+rVV10 in our DFT code relaxed, mostly from a learned potential's proposal. Each element's binding energies are tied to one measured line, so the functionals' agreement on their size shows little, and it's their changes between members that test them. The runs have a frozen core, and on our test molecules r²SCAN's 2p shifts of Al, Si, P and S were on average 6 to 7% larger than all-electron PySCF's, by up to 0.6 eV, and some metals' were off by as large a share or more. A small shift whose initial- and final-state parts nearly cancel can be off by a larger one. A member with unlike atoms of an element gives the sort that its note names. Unless the quantity names an element, that atom can be of another element from one member to the next, as the one that binds comes first. Outside metals each face has its own zero, its vacuum level, so a change of binding energy between faces includes that of their potentials, and spectra wouldn't show it as it stands. Members can differ in their site and coverage, and their own records have the known errors."], "members": [{"member": "bare Si(111), with adatoms and rest atoms (2×2)", "note": "2p3/2 of surface Si bonded to 3 Si, and to C of the species; its sort is unchecked against measurements", "r²SCAN": 0.43, "HSE06": 0.44, "PBEsol": 0.36}, {"member": "Si(111), with one F on each top Si atom", "note": "2p3/2 of surface Si bonded to 3 Si, and to Cl of the species; its sort is unchecked against measurements", "r²SCAN": 0.92, "HSE06": 0.93, "PBEsol": 0.82}], "agreement": {"margin": 0.1, "all methods": {"on_each_member's_sign": {"agree": 2, "disagree": 0}, "on_each_pair's_order": {"agree": 1, "disagree": 0}}, "HSE06 against r²SCAN": {"on_each_member's_sign": {"agree": 2, "disagree": 0}, "on_each_pair's_order": {"agree": 1, "disagree": 0}, "mean_difference": 0.01, "mean_absolute_difference_as_percent_of_the_mean_size": 1.5, "mean_absolute_difference_in_changes_between_members_as_percent_of_their_mean_size": 0.0}, "PBEsol against r²SCAN": {"on_each_member's_sign": {"agree": 2, "disagree": 0}, "on_each_pair's_order": {"agree": 1, "disagree": 0}, "mean_difference": -0.085, "mean_absolute_difference_as_percent_of_the_mean_size": 12.6, "mean_absolute_difference_in_changes_between_members_as_percent_of_their_mean_size": 6.1}}}]}